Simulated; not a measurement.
{"formula": "Ga2(SO4)(TeO3)(OH)2", "space_group": "P2_1/m", "property": "Raman spectrum", "method": {"name": "harmonic modes at Γ, from force constants by displacements in r²SCAN+rVV10, and Born charges and Raman tensors by perturbation theory in r²SCAN, with Placzek's formula for a powder's areas at 532 nm and 300 K, off resonance", "program": "The DFT code, with our own scripts for the modes, their symmetries and their areas", "known_error": "In our tests on 40 insulators, half of 110 measured Raman lines were met within 1.4%, and nine in ten within 7%; the line of largest area was the one that is measured strongest in 8 of 10 crystals (whose spectra we took from memory), and no efficiency was set against a measured one."}, "notes": ["Strongest means of largest area. Widths aren't calculated, and a narrow line may stand taller.", "Only a few kinds of bond are examined in naming a mode's motion, so it may also stretch others.", "Wavevectors q are in the reciprocal axes of the conventional cell.", "The values leave out spin–orbit coupling.", "The remaining notes are on the crystal's structure and ground state.", "The gap in r²SCAN+rVV10 is typically 20 to 30% too narrow, by our tests."], "caution": "Some of these results are doubtful; see the notes after them.", "structure": {"cell": {"a": 5.004, "b": 9.725, "c": 6.938, "beta": 93.86}, "sites": [["Ga", "4f", 0.2422, 0.0771, 0.4438], ["H", "4f", 0.167, -0.0378, 0.7772], ["Te", "2e", 0.8122, 0.25, 0.6955], ["S", "2e", 0.4624, 0.25, 0.0992], ["O", "2e", 0.0722, 0.25, 0.495], ["O", "2e", 0.3887, 0.25, 0.8906], ["O", "2e", 0.7522, 0.25, 0.1382], ["O", "4f", 0.0679, 0.0178, 0.6808], ["O", "4f", 0.3422, 0.1244, 0.1849], ["O", "4f", 0.4031, 0.6103, 0.433]], "relaxed_in": "r²SCAN+rVV10", "starting_structure": "a measured one from the Crystallography Open Database"}, "values": {"lines_allowed_by_symmetry": 45, "strongest_line_cm-1": 784, "strongest_line_percent_of_area": 16, "strongest_line_efficiency_1e-9_per_cm_per_sr": 140, "total_efficiency_1e-9_per_cm_per_sr": 870, "lines": [{"frequency_cm-1": 69, "symmetry": "Bg", "area_percent_of_strongest": 21, "kinetic_energy_and_motion": "O 80%, S 17%"}, {"frequency_cm-1": 81, "symmetry": "Ag", "area_percent_of_strongest": 38, "kinetic_energy_and_motion": "Te 41%, O 26%, Ga 24%"}, {"frequency_cm-1": 108, "symmetry": "Ag", "area_percent_of_strongest": 8, "kinetic_energy_and_motion": "O 54%, S 25%, Te 16%; shifts SO₄ groups"}, {"frequency_cm-1": 119, "symmetry": "Bg", "area_percent_of_strongest": 2, "kinetic_energy_and_motion": "O 85%"}, {"frequency_cm-1": 129, "symmetry": "Ag", "area_percent_of_strongest": 37, "kinetic_energy_and_motion": "Te 48%, O 33%"}, {"frequency_cm-1": 137, "symmetry": "Bg", "area_percent_of_strongest": 8, "kinetic_energy_and_motion": "Ga 54%, Te 29%"}, {"frequency_cm-1": 143, "symmetry": "Ag", "area_percent_of_strongest": 25, "kinetic_energy_and_motion": "O 79%; turns SO₄ groups"}, {"frequency_cm-1": 154, "symmetry": "Bg", "area_percent_of_strongest": 5, "kinetic_energy_and_motion": "Ga 58%, O 22%, Te 20%"}, {"frequency_cm-1": 191, "symmetry": "Ag", "area_percent_of_strongest": 82, "kinetic_energy_and_motion": "Te 47%, O 24%, Ga 23%"}, {"frequency_cm-1": 209, "symmetry": "Bg", "area_percent_of_strongest": 6, "kinetic_energy_and_motion": "Te 41%, Ga 36%, O 21%"}, {"frequency_cm-1": 225, "symmetry": "Ag", "area_percent_of_strongest": 27, "kinetic_energy_and_motion": "Ga 48%, O 45%"}, {"frequency_cm-1": 234, "symmetry": "Ag", "area_percent_of_strongest": 4, "kinetic_energy_and_motion": "O 73%, Ga 18%"}, {"frequency_cm-1": 244, "symmetry": "Bg", "area_percent_of_strongest": 2, "kinetic_energy_and_motion": "O 72%, Ga 25%"}, {"frequency_cm-1": 256, "symmetry": "Bg", "area_percent_of_strongest": 2, "kinetic_energy_and_motion": "O 87%"}, {"frequency_cm-1": 266, "symmetry": "Bg", "area_percent_of_strongest": 1, "kinetic_energy_and_motion": "Ga 68%, O 28%"}, {"frequency_cm-1": 268, "symmetry": "Ag", "area_percent_of_strongest": 4, "kinetic_energy_and_motion": "O 66%, Ga 18%"}, {"frequency_cm-1": 291, "symmetry": "Ag", "area_percent_of_strongest": 29, "kinetic_energy_and_motion": "O 48%, Ga 47%"}, {"frequency_cm-1": 299, "symmetry": "Ag", "area_percent_of_strongest": 4, "kinetic_energy_and_motion": "Ga 64%, O 24%"}, {"frequency_cm-1": 303, "symmetry": "Bg", "area_percent_of_strongest": "<1", "kinetic_energy_and_motion": "O 73%, Ga 20%; shifts OH groups"}, {"frequency_cm-1": 369, "symmetry": "Ag", "area_percent_of_strongest": 4, "kinetic_energy_and_motion": "O 78%"}, {"frequency_cm-1": 397, "symmetry": "Bg", "area_percent_of_strongest": "<1", "kinetic_energy_and_motion": "O 84%; shifts OH groups"}, {"frequency_cm-1": 414, "symmetry": "Ag", "area_percent_of_strongest": 10, "kinetic_energy_and_motion": "O 80%; shifts OH groups"}, {"frequency_cm-1": 431, "symmetry": "Bg", "area_percent_of_strongest": 7, "kinetic_energy_and_motion": "O 96%; bends SO₄ groups"}, {"frequency_cm-1": 449, "symmetry": "Bg", "area_percent_of_strongest": 1, "kinetic_energy_and_motion": "O 91%; stretches Ga–O"}, {"frequency_cm-1": 468, "symmetry": "Ag", "area_percent_of_strongest": 13, "kinetic_energy_and_motion": "O 95%; bends SO₄ groups"}, {"frequency_cm-1": 497, "symmetry": "Ag", "area_percent_of_strongest": 10, "kinetic_energy_and_motion": "O 90%; stretches Ga–O"}, {"frequency_cm-1": 540, "symmetry": "Bg", "area_percent_of_strongest": 1, "kinetic_energy_and_motion": "O 90%; stretches Ga–O"}, {"frequency_cm-1": 562, "symmetry": "Ag", "area_percent_of_strongest": 12, "kinetic_energy_and_motion": "O 90%; stretches Ga–O"}, {"frequency_cm-1": 583, "symmetry": "Ag", "area_percent_of_strongest": 16, "kinetic_energy_and_motion": "O 82%, S 16%"}, {"frequency_cm-1": 594, "symmetry": "Ag", "area_percent_of_strongest": 17, "kinetic_energy_and_motion": "O 79%, S 18%; bends SO₄ groups"}, {"frequency_cm-1": 626, "symmetry": "Ag", "area_percent_of_strongest": 7, "kinetic_energy_and_motion": "O 89%"}, {"frequency_cm-1": 649, "symmetry": "Bg", "area_percent_of_strongest": "<1", "kinetic_energy_and_motion": "O 86%; stretches Ga–O"}, {"frequency_cm-1": 654, "symmetry": "Bg", "area_percent_of_strongest": 3, "kinetic_energy_and_motion": "O 79%, S 15%; bends SO₄ groups"}, {"frequency_cm-1": 714, "symmetry": "Bg", "area_percent_of_strongest": "<1", "kinetic_energy_and_motion": "H 80%, O 19%; turns OH groups"}, {"frequency_cm-1": 717, "symmetry": "Ag", "area_percent_of_strongest": 2, "kinetic_energy_and_motion": "H 79%, O 20%; turns OH groups"}, {"frequency_cm-1": 765, "symmetry": "Bg", "area_percent_of_strongest": 16, "kinetic_energy_and_motion": "O 91%; stretches Te–O and Ga–O"}, {"frequency_cm-1": 784, "symmetry": "Ag", "area_percent_of_strongest": 100, "kinetic_energy_and_motion": "O 94%; stretches Te–O and Ga–O"}, {"frequency_cm-1": 851, "symmetry": "Bg", "area_percent_of_strongest": "<1", "kinetic_energy_and_motion": "H 84%, O 15%; turns OH groups"}, {"frequency_cm-1": 851, "symmetry": "Ag", "area_percent_of_strongest": 6, "kinetic_energy_and_motion": "H 86%; turns OH groups"}, {"frequency_cm-1": 996, "symmetry": "Ag", "area_percent_of_strongest": 27, "kinetic_energy_and_motion": "O 97%; stretches S–O symmetrically"}, {"frequency_cm-1": 1071, "symmetry": "Bg", "area_percent_of_strongest": 3, "kinetic_energy_and_motion": "O 60%, S 39%; stretches S–O antisymmetrically"}, {"frequency_cm-1": 1114, "symmetry": "Ag", "area_percent_of_strongest": 21, "kinetic_energy_and_motion": "O 59%, S 41%; stretches S–O antisymmetrically"}, {"frequency_cm-1": 1193, "symmetry": "Ag", "area_percent_of_strongest": 3, "kinetic_energy_and_motion": "O 56%, S 42%; stretches S–O antisymmetrically"}, {"frequency_cm-1": 3677, "symmetry": "Bg", "area_percent_of_strongest": 15, "kinetic_energy_and_motion": "H 94%; stretches O–H"}, {"frequency_cm-1": 3688, "symmetry": "Ag", "area_percent_of_strongest": 34, "kinetic_energy_and_motion": "H 94%; stretches O–H"}], "optical_modes_by_where_symmetry_allows_them": {"Raman": "25Ag + 20Bg", "infrared": "19Au + 23Bu"}, "mean_electronic_permittivity": 3.22}, "ground_state": {"method": "r²SCAN+rVV10", "program": "dft", "energy_above_hull_meV_per_atom": 0, "magnetic_order": "none"}, "notes_on_the_results": {"notes": ["The line at 191 cm⁻¹ is 82% as strong as the strongest, so a small error could make them change places.", "In the vibration at 784 cm⁻¹, with the largest move of an atom taken as 0.1 Å, the first-order changes of length include +0.03 to +0.11 Å for Te–O (1.92 to 1.97 Å long, and changing most at 1.92) and −0.09 to +0.01 Å for Ga–O (1.93 to 2.00 Å long, and changing most at 1.94).", "For the three strongest lines, the sites with at least 15% of the kinetic energy are: O6 (88%) in the Ag line at 784 cm⁻¹; Te (47%) and Ga (23%) in the Ag line at 191 cm⁻¹; Te (41%) and Ga (24%) in the Ag line at 81 cm⁻¹. An element's sites are numbered in the structure's order.", "Its harmonic spectrum, by frozen waves, has a mode of 37i cm⁻¹ at q = (1/2, 0, 1/2), so the crystal may distort at 0 K, and all of this is for the undistorted structure."]}, "run_times": {"this_property": ["r²SCAN+rVV10 finite-difference Γ-point phonons with their ground state (30 atoms, 36 k-points): 2.4 min on 16 vCPUs (AMD EPYC).", "r²SCAN DFPT permittivity and Born charges with their ground state (30 atoms, 36 k-points, further k-points of its own for the field's response): 21 s on 16 vCPUs (AMD EPYC).", "r²SCAN DFPT Raman tensors and χ⁽²⁾ with their ground state (30 atoms, 18 k-points, 24-point k-mesh for the density and further k-points of its own for the field's response): 1.9 min on 16 vCPUs (Intel Xeon).", "Together these used 73 vCPU-minutes."]}}